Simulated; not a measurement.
{"material": "amorphous SiO₂/largely crystalline HfO₂ with an oxide layer of 75% Te and 25% Sr", "family": "dipole layers between amorphous silica and largely crystalline hafnia", "design": {"dopant": "Sr", "codopant": "Te", "share": 75}, "added_cations_1e14_per_cm2": {"Sr": 1.81, "Te": 5.44}, "method": "Learned potentials made this structure. NEP89 quenched the two films, and PET-MAD relaxed them, and then, with every mass set to 25 u, melted the middle of the stack at 5000 K, held it at 3200 K for 4.5 ps, cooled it to 1400 K in 9 ps and then to 100 K, and relaxed it. r²SCAN at 500 eV (PAW, Γ point, dipole correction) then relaxed it for up to 12 steps, towards 0.12 eV/Å. Atoms tagged 0 stayed where the potentials put them, and those tagged 2 moved as one body. The undoped stacks' and crystalline oxides' values were calculated beforehand in the DFT code, with the same PAW files. A threshold shift is the vacuum step of a blank, which is the same stack with a layer of HfO₂, less this stack's.", "check_against_measurements": "This method missed its check: for six elements, differences between mean shifts were 0.32 V off, where 0.25 was allowed and predicting no change gives 0.44. That supports a large change's direction, and not its size. The other quantities are unchecked. Measured with Sr alone, in other stacks: the most negative of five caps of unknown dose (Kirsch et al., Applied Physics Letters, 2008), whose shifts were 0.25 to 0.6 V in size (Sivasubramani et al., VLSI Symposium 2007). No measured shift was compared for Te.", "limits": "There is no silicon channel, gate metal or fixed charge, and the layer was put at the interface by hand. The potentials have no explicit long-range electrostatics. PET-MAD's energies favour large dipoles more than r²SCAN's do, so it probably exaggerates differences between layers. The slab's free faces can set its gap. The melt's height is fixed by an assumed volume for each oxide, which the added thickness mostly repeats.", "note": "This is one small glass. Its step scatters from glass to glass by 0.6 to 1.2 V, depending on the layer, so only the mean of many is a prediction. A state's shares are as the DFT code divides it among the atoms, and another division would give other shares.", "zero_of_the_shifts": "The blank only adds HfO₂ to HfO₂, which should shift nothing, yet its vacuum step lies 0.26 ± 0.05 V from that of the stack with no layer, for an unknown cause. So the zero of these shifts is unsure by about that much, and those from the blank were mostly more negative than the measured ones.", "threshold_shift_of_all_cells_V": {"mean": -0.873, "standard_error": 0.079, "cells": 127, "mean_from_the_stack_with_no_layer": -0.61}, "r2SCAN": {"vacuum_step_hafnia_less_silica_eV": -1.273, "slab_gap_eV": 3.652, "highest_filled_state_shares": {"Si": 0.05, "O": 0.94, "Hf": 0.0, "Te": 0.0, "Sr": 0.01}, "lowest_empty_state_shares": {"Si": 0.02, "O": 0.48, "Hf": 0.05, "Te": 0.44, "Sr": 0.01}, "threshold_shift_V": -0.354, "largest_force_left_eV_per_angstrom": 0.093, "dopants": {"Sr": {"effective_coordination_number": 5.13, "oxygen_bond_angstrom": 2.468, "share_of_its_oxygens_on_Si": 0.45, "share_of_its_oxygens_on_Hf": 0.36}, "Te": {"effective_coordination_number": 3.06, "oxygen_bond_angstrom": 1.909, "share_of_its_oxygens_on_Si": 0.24, "share_of_its_oxygens_on_Hf": 0.41}}, "Si_O_Si_bridges": 44, "oxygens_on_one_Si": 7, "O_O_bonds": 0}, "structure_from_the_learned_potentials": {"cell_angstrom": [10.5, 10.5, 30.0], "elements": "Si Si O O Si O O Si O Si Si Si O O O O Si Si O O O O Si O O O O O Si O Si O O O O O Si O Si O Si O O O O O O O O O Si O Si Si Si Si O Si O O O O O Si Si O O O O O O Si O O O O O O Hf O O O O O Hf O O Hf O Hf O O Hf O O O Hf Hf O Hf Hf O O Hf O O O O Hf Hf O Hf Hf Hf O O O O Hf O O O O O O O Hf O Hf Hf O O Hf O O O O Hf Hf Hf O Hf O O O Te O O O Te O Te O Te Te O Sr Te O O O O Sr O O O", "tags": "1001111011100101110100101010010110101001110001111110100011100001001110101122122121122222211111211212222112122221212111122211111121222121212111221111111111111111111111", "positions_angstrom": [[7.43, 3.496, 13.819], [10.06, 7.42, 6.365], [2.42, 7.739, 7.503], [2.985, 7.979, 9.883], [0.619, 9.076, 13.169], [0.66, 3.638, 9.45], [5.17, 6.421, 12.264], [6.4, 3.985, 6.911], [4.998, 9.555, 9.843], [2.277, 3.673, 12.829], [9.752, 3.161, 12.29], [7.18, 6.887, 6.058], [9.618, 8.591, 7.417], [2.211, 4.338, 14.216], [2.889, 2.609, 8.427], [0.695, 9.173, 9.674], [1.784, 1.265, 12.144], [6.497, 4.307, 9.599], [6.654, 5.325, 5.969], [8.937, 5.516, 16.462], [2.307, 5.9, 5.708], [6.117, 7.909, 5.328], [8.102, 8.373, 13.376], [0.992, 3.598, 6.901], [4.792, 4.324, 9.761], [8.722, 7.001, 5.499], [0.786, 6.396, 10.107], [6.251, 1.048, 8.475], [8.091, 9.01, 7.781], [7.044, 5.485, 10.557], [3.432, 8.661, 8.353], [1.91, 0.806, 10.625], [3.051, 2.204, 12.592], [0.709, 1.144, 8.349], [3.01, 6.897, 15.492], [4.889, 4.062, 7.481], [0.792, 4.834, 10.556], [2.571, 5.163, 8.182], [4.986, 8.916, 5.953], [5.53, 9.533, 19.049], [1.497, 0.028, 9.235], [1.31, 8.158, 11.999], [0.806, 8.001, 5.461], [0.138, 6.085, 7.126], [6.625, 2.439, 6.33], [8.982, 2.002, 11.484], [6.773, 0.466, 11.069], [0.191, 6.103, 19.149], [6.956, 3.229, 15.336], [9.994, 4.568, 11.534], [6.659, 6.025, 12.058], [2.778, 10.134, 8.346], [1.423, 7.876, 10.387], [1.266, 2.675, 8.236], [3.678, 4.028, 8.547], [6.469, 0.862, 6.85], [7.123, 4.963, 13.252], [7.34, 1.907, 11.411], [9.066, 3.342, 13.741], [7.447, 4.266, 8.11], [7.717, 10.283, 6.794], [4.834, 8.659, 7.559], [3.55, 8.438, 5.266], [6.337, 10.347, 9.609], [1.484, 5.181, 6.956], [7.299, 7.582, 7.544], [2.142, 4.544, 11.451], [7.696, 9.471, 9.264], [6.908, 2.925, 10.284], [5.354, 0.035, 5.925], [7.685, 7.31, 12.26], [2.321, 7.546, 5.888], [2.72, 9.601, 19.063], [7.61, 2.642, 19.187], [3.718, 4.375, 24.683], [6.163, 7.869, 24.73], [7.885, 0.828, 21.041], [6.483, 6.117, 22.918], [7.6, 0.869, 23.198], [1.083, 7.557, 17.21], [3.762, 6.114, 22.722], [2.703, 6.127, 19.142], [2.666, 7.888, 21.03], [9.016, 9.617, 22.721], [7.6, 4.368, 23.204], [8.97, 7.869, 24.679], [3.717, 0.87, 24.673], [2.351, 7.866, 23.2], [6.158, 0.865, 24.723], [1.395, 4.463, 19.274], [8.057, 9.646, 19.046], [2.51, 2.584, 19.121], [9.341, 9.617, 20.609], [0.791, 2.608, 12.504], [8.964, 0.871, 24.675], [7.97, 6.072, 19.188], [1.376, 7.786, 19.353], [10.264, 6.117, 24.307], [10.437, 7.867, 20.872], [2.351, 4.368, 23.204], [5.016, 9.615, 24.302], [6.482, 2.619, 22.916], [1.236, 9.618, 22.92], [6.664, 4.526, 19.298], [0.21, 9.51, 19.003], [6.162, 4.364, 24.734], [5.258, 0.957, 14.844], [9.01, 2.622, 22.722], [5.014, 6.116, 24.31], [2.348, 0.869, 23.202], [3.761, 2.625, 22.724], [9.332, 6.075, 20.646], [7.603, 7.867, 23.204], [3.803, 2.621, 20.667], [1.232, 6.116, 22.913], [10.412, 0.975, 20.56], [5.025, 8.749, 15.826], [7.872, 4.366, 21.093], [9.137, 2.644, 20.572], [8.968, 4.375, 24.68], [3.764, 9.615, 22.718], [1.231, 2.618, 22.913], [2.647, 0.815, 21.06], [7.907, 7.912, 21.038], [2.607, 4.391, 21.055], [3.316, 9.277, 13.765], [1.464, 0.709, 19.238], [10.413, 4.24, 20.766], [10.263, 9.616, 24.309], [4.067, 6.155, 20.582], [0.913, 7.865, 24.73], [0.907, 0.869, 24.731], [5.013, 2.618, 24.309], [8.864, 1.038, 16.892], [0.911, 4.365, 24.73], [1.08, 0.998, 17.199], [3.72, 7.868, 24.672], [4.089, 9.602, 20.555], [10.262, 2.618, 24.307], [6.692, 7.861, 19.368], [5.135, 1.102, 20.402], [6.743, 0.734, 19.207], [6.487, 9.616, 22.91], [9.01, 6.119, 22.721], [6.79, 2.365, 12.863], [2.921, 8.858, 15.493], [9.487, 9.113, 12.979], [7.386, 7.83, 17.294], [1.588, 4.655, 17.155], [7.417, 6.414, 16.026], [0.889, 8.628, 14.7], [10.224, 2.291, 16.817], [5.813, 4.008, 17.538], [6.316, 10.058, 15.449], [1.258, 6.064, 15.954], [5.885, 1.287, 17.376], [9.631, 9.144, 16.833], [5.302, 2.705, 16.249], [8.4, 7.715, 14.855], [5.475, 6.243, 19.072], [1.09, 0.136, 13.015], [5.183, 7.889, 20.898], [4.617, 8.606, 11.95], [5.101, 4.195, 20.531], [6.812, 9.39, 13.616], [10.323, 2.918, 18.648]]}, "structure_after_r2SCAN": {"cell_angstrom": [10.5, 10.5, 30.0], "elements": "Si Si O O Si O O Si O Si Si Si O O O O Si Si O O O O Si O O O O O Si O Si O O O O O Si O Si O Si O O O O O O O O O Si O Si Si Si Si O Si O O O O O Si Si O O O O O O Si O O O O O O Hf O O O O O Hf O O Hf O Hf O O Hf O O O Hf Hf O Hf Hf O O Hf O O O O Hf Hf O Hf Hf Hf O O O O Hf O O O O O O O Hf O Hf Hf O O Hf O O O O Hf Hf Hf O Hf O O O Te O O O Te O Te O Te Te O Sr Te O O O O Sr O O O", "tags": "1001111011100101110100101010010110101001110001111110100011100001001110101122122121122222211111211212222112122221212111122211111121222121212111221111111111111111111111", "positions_angstrom": [[7.487, 3.434, 13.823], [10.06, 7.42, 6.365], [2.42, 7.739, 7.503], [3.039, 7.951, 9.86], [0.829, 9.001, 13.231], [0.678, 3.636, 9.46], [5.327, 6.457, 12.297], [6.4, 3.985, 6.911], [4.99, 9.581, 9.828], [2.336, 3.627, 12.82], [9.8, 3.1, 12.302], [7.18, 6.887, 6.058], [9.618, 8.591, 7.417], [2.326, 4.272, 14.22], [2.889, 2.609, 8.427], [0.741, 9.15, 9.718], [1.861, 1.222, 12.154], [6.51, 4.286, 9.605], [6.654, 5.325, 5.969], [9.271, 5.355, 16.43], [2.307, 5.9, 5.708], [6.117, 7.909, 5.328], [8.334, 8.237, 13.396], [0.992, 3.598, 6.901], [4.802, 4.32, 9.758], [8.722, 7.001, 5.499], [0.825, 6.384, 10.154], [6.251, 1.048, 8.475], [8.091, 9.01, 7.781], [7.102, 5.441, 10.557], [3.432, 8.661, 8.353], [1.916, 0.807, 10.621], [3.122, 2.18, 12.564], [0.709, 1.144, 8.349], [3.301, 6.76, 15.374], [4.889, 4.062, 7.481], [0.818, 4.816, 10.582], [2.571, 5.163, 8.182], [4.986, 8.916, 5.953], [6.08, 9.342, 19.102], [1.499, 0.022, 9.24], [1.5, 8.119, 12.025], [0.806, 8.001, 5.461], [0.138, 6.085, 7.126], [6.625, 2.439, 6.33], [9.012, 1.973, 11.465], [6.785, 0.445, 11.071], [0.74, 5.903, 19.164], [7.024, 3.206, 15.345], [10.042, 4.522, 11.578], [6.79, 5.991, 12.07], [2.778, 10.134, 8.346], [1.498, 7.854, 10.41], [1.266, 2.675, 8.236], [3.678, 4.028, 8.547], [6.469, 0.862, 6.85], [7.217, 4.905, 13.251], [7.366, 1.884, 11.407], [9.12, 3.248, 13.754], [7.447, 4.266, 8.11], [7.717, 10.283, 6.794], [4.834, 8.659, 7.559], [3.55, 8.438, 5.266], [6.34, 10.351, 9.605], [1.484, 5.181, 6.956], [7.299, 7.582, 7.544], [2.174, 4.513, 11.463], [7.693, 9.469, 9.261], [6.906, 2.894, 10.281], [5.354, 0.035, 5.925], [7.906, 7.202, 12.257], [2.321, 7.546, 5.888], [3.276, 9.408, 19.072], [8.176, 2.441, 19.208], [4.3, 4.178, 24.703], [6.746, 7.672, 24.751], [8.45, 0.622, 21.059], [7.065, 5.92, 22.939], [8.182, 0.672, 23.218], [1.557, 7.376, 17.234], [4.345, 5.917, 22.742], [3.254, 5.933, 19.157], [3.226, 7.698, 21.043], [9.599, 9.42, 22.742], [8.183, 4.171, 23.225], [9.553, 7.672, 24.699], [4.299, 0.673, 24.694], [2.934, 7.669, 23.22], [6.741, 0.668, 24.744], [1.953, 4.271, 19.267], [8.609, 9.452, 19.056], [3.078, 2.393, 19.121], [9.896, 9.425, 20.624], [0.842, 2.544, 12.529], [9.547, 0.674, 24.695], [8.514, 5.877, 19.21], [1.92, 7.594, 19.371], [10.847, 5.92, 24.328], [10.998, 7.674, 20.882], [2.934, 4.171, 23.225], [5.599, 9.418, 24.322], [7.064, 2.422, 22.936], [1.819, 9.421, 22.94], [7.208, 4.313, 19.35], [0.759, 9.328, 19.019], [6.744, 4.167, 24.754], [5.59, 0.805, 14.972], [9.593, 2.425, 22.742], [5.596, 5.918, 24.33], [2.931, 0.672, 23.223], [4.344, 2.428, 22.744], [9.886, 5.878, 20.658], [8.185, 7.67, 23.224], [4.359, 2.433, 20.69], [1.815, 5.919, 22.933], [10.977, 0.79, 20.568], [5.317, 8.578, 15.822], [8.443, 4.169, 21.111], [9.708, 2.448, 20.587], [9.551, 4.178, 24.7], [4.347, 9.418, 22.738], [1.814, 2.42, 22.933], [3.203, 0.624, 21.069], [8.475, 7.721, 21.062], [3.163, 4.194, 21.062], [3.557, 9.236, 13.825], [2.022, 0.512, 19.248], [10.98, 4.034, 20.764], [10.846, 9.419, 24.329], [4.615, 5.951, 20.603], [1.496, 7.668, 24.75], [1.49, 0.672, 24.752], [5.596, 2.42, 24.329], [9.424, 0.858, 16.845], [1.494, 4.168, 24.75], [1.637, 0.802, 17.199], [4.303, 7.671, 24.693], [4.634, 9.408, 20.577], [10.845, 2.421, 24.327], [7.225, 7.658, 19.416], [5.692, 0.922, 20.432], [7.293, 0.54, 19.248], [7.07, 9.419, 22.931], [9.593, 5.922, 22.742], [6.826, 2.322, 12.865], [3.226, 8.708, 15.523], [9.703, 9.012, 13.019], [7.798, 7.654, 17.317], [2.115, 4.508, 17.136], [7.746, 6.246, 16.06], [1.137, 8.535, 14.746], [10.795, 2.082, 16.804], [6.184, 3.727, 17.711], [6.63, 9.871, 15.502], [1.63, 5.885, 15.968], [6.387, 1.071, 17.429], [10.062, 8.944, 16.884], [5.592, 2.475, 16.433], [8.648, 7.543, 14.852], [6.025, 6.033, 19.107], [1.278, 0.07, 13.067], [5.734, 7.688, 20.927], [4.761, 8.619, 11.947], [5.668, 4.001, 20.606], [7.065, 9.27, 13.656], [10.884, 2.71, 18.627]]}, "run_times": ["melt and quench of 2 cells with the learned potential PET-MAD, 64 runs (166 atoms): 2,461 to 4,590 s each on 4 vCPUs (AMD EPYC, Intel Xeon).", "r²SCAN relaxation, 128 runs (166 atoms): 135 to 1,340 s each on 16 vCPUs (AMD EPYC, Intel Xeon).", "HSE06 single point, 3 runs (166 atoms): 553 to 999 s each on 16 vCPUs (AMD EPYC, Intel Xeon)."]}